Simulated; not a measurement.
{"formula": "Rb3La3NpSe8", "space_group": "R-3m", "property": "magnetic ground state among collinear orders", "method": {"name": "r²SCAN+rVV10", "program": "dft", "known_error": "On compounds of Ce, Yb and the actinides in our tests, it told rightly whether a magnet has a net moment or is an antiferromagnet in 29 of 41, and gave moments to 30 of 43 that have no magnetic order."}, "notes": ["The moments are spins alone, and a site's is that within a sphere whose radius is about 0.4 of its atom's shortest bond.", "A label such as Se2 counts that element's sites, in the structure's order.", "The values with spin–orbit coupling rest on a further run, with no atom moved and the spins started along c. All the others leave it out. A small change in an actinide's spin doesn't show that the coupling matters little.", "A partly filled 5f shell has several states in r²SCAN, and a calculation can end in one that is up to 0.1 eV per atom above the lowest, with another gap and another ranking of the magnetic orders.", "The moments on neptunium are the spins alone, without the orbital moment, which opposes the spin and is usually as large or larger. The real moments on neptunium, and their order, may be quite different, or they may vanish.", "r²SCAN puts the filled 5f levels of neptunium too high and the empty ones too low, so the real gap may be much wider than r²SCAN's.", "With spin–orbit coupling a gap in r²SCAN+rVV10 is usually too narrow, so it needn't be nearer the real one than the gap without."], "caution": "Some of these results are doubtful; see the notes after them.", "values": {"magnetic_order": "antiferromagnetic", "kind_of_order_is_decided_in_this_method": false, "net_moment_μB_per_formula_unit": 0.0, "site_moments_μB": {"Np": [3.07, -3.07], "Se2": [0.03, -0.03]}, "with_spin_orbit": {"sizes_of_spin_moments_μB": {"Np": 2.9}}, "without_it_on_the_same_k_points": {"sizes_of_spin_moments_μB": {"Np": 3.07}}, "list_of_orders": [{"order": "the ground state's order (spins opposed in 2/3 of the Np–Np pairs at 8.73 Å and 1/3 at 9.45 Å)", "energy_meV_per_magnetic_atom": -1.3}, {"order": "spins opposed in 2/3 of the Np–Np pairs at 8.73 Å and 2/3 at 9.45 Å", "energy_meV_per_magnetic_atom": -1.3}, {"order": "parallel spins", "energy_meV_per_magnetic_atom": 0}, {"order": "spins opposed in none of the Np–Np pairs at 8.73 Å and all at 9.45 Å", "energy_meV_per_magnetic_atom": 0.1}]}, "structure": {"cell": {"a": 8.748, "c": 23.907}, "sites": [["Rb", "9d", 0.5, 0, 0.5], ["La", "9e", 0.5, 0, 0], ["Np", "3a", 0, 0, 0], ["Se", "6c", 0, 0, 0.2652], ["Se", "18h", 0.158, 0.842, 0.065]], "relaxed_in": "r²SCAN+rVV10", "starting_structure": "a calculated one from the Alexandria database"}, "ground_state": {"method": "r²SCAN+rVV10", "program": "dft", "energy_above_hull_meV_per_atom": 23}, "notes_on_the_results": {"notes": ["By their coarse meshes of k-points, the list's energies can be several meV off.", "The magnetic order is undecided, since the orders that were compared may have ended in different structures or states. The values are for the one that ends lowest. Spins are opposed in 2/3 of the Np–Np pairs at 8.75 Å and in 1/3 at 9.43 Å. The spins form alternating (101) layers, 7.2 Å apart. With its spins parallel, the net moment is 3.00 μB per formula unit, which counts the spin outside the spheres too.", "This is the lowest state found from four collinear starts. The list's distances and energies, per Np, are from rougher runs with fewer k-points, on the structure relaxed from parallel spins. With the two compared states relaxed and with the full k-points, this state lies 206 meV per Np below parallel spins.", "The spins lie far apart for so large a coupling. So the final difference probably comes from a distortion or a state that only one of the orders reached.", "The ground state's band edges weren't searched for again with spin–orbit coupling, so its gap with that may be too wide."]}}